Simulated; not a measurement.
{"formula": "Tl3Mn2CrS6", "space_group": "C2/m", "property": "plasma frequency and Fermi velocity", "method": {"name": "r²SCAN", "program": "The DFT code and BoltzTraP2 26.3.1", "known_error": "In our tests on 28 metals, its plasma frequencies missed the measured ones by 13% in the median and were mostly too high, most of all in the magnets Fe and FeSn, at 1.7 and 2.6 times the measured."}, "notes": ["BoltzTraP2 interpolated the bands from 1859 irreducible k-points. The sums over the Fermi surface are at 300 K, without spin–orbit coupling. The plasma frequency is Drude's, unscreened. All electrons are taken to have one mean free path λ, which isn't calculated. Correlations that make electrons heavier are left out.", "These are the figures of the magnetic order that is given, and can change much with that order.", "The remaining notes are on the crystal's structure and ground state.", "Without a U, r²SCAN can turn an insulating sulfide or selenide with moments into a metal, as r²SCAN did GaV₄S₈ in our tests, though most such metals had no gap in HSE06 either.", "r²SCAN can give a metal moments that are too large, or that the real one lacks, and can choose the wrong order."], "structure": {"cell": {"a": 6.271, "b": 10.926, "c": 7.624, "beta": 105.82}, "sites": [["Tl", "2a", 0, 0, 0], ["Tl", "4g", 0, 0.3327, 0], ["Mn", "4h", 0, 0.1663, 0.5], ["Cr", "2d", 0, 0.5, 0.5], ["S", "4i", 0.2315, 0, 0.6794], ["S", "8j", 0.2244, 0.3356, 0.6757]], "relaxed_in": "r²SCAN", "starting_structure": "a calculated one from the Alexandria database"}, "values": {"plasma_frequency_eV": 2.15, "rms_fermi_velocity_1e5_m_per_s": 3.27, "resistivity_times_mean_free_path_1e-16_ohm_m2": 36.9, "lowest_plasma_frequency_eV": 1.64, "highest_plasma_frequency_eV": 2.72, "resistivity_times_mean_free_path_along_best_axis_1e-16_ohm_m2": 24.8, "resistivity_times_mean_free_path_along_worst_axis_1e-16_ohm_m2": 58.8, "spin_polarisation_of_current_percent": 99}, "ground_state": {"method": "r²SCAN", "program": "dft", "energy_above_hull_meV_per_atom": 22, "magnetic_order": "ferromagnetic"}, "notes_on_the_results": {"notes": ["The plasma frequency is 2.72 eV at 18° from c, 1.95 at 18° from the normal to the bc plane and 1.64 along b, with a root mean square of 2.15.", "The resistivity times λ is 24.8 × 10⁻¹⁶ Ω m² at 16° from c, 41.6 at 16° from the normal to the bc plane and 58.8 along b, with a harmonic mean of 36.9.", "The mean plasma frequency is 2.15 eV for the majority spin and 0.13 eV for the minority spin, which add in squares. In these sums the two spins have 0.34 and 0.00 states per eV and atom. With one relaxation time, the current's spin polarisation is 99%, in favour of the majority spin."]}, "run_times": {"this_property": ["r²SCAN single point with band energies, 11 runs (12 atoms, 8×8×8 k-mesh, spin-polarised): from 32 s (bands at 465 k-points) to 89 s (bands at 257 k-points) on 16 vCPUs, summing to 12 min.", "BoltzTraP2, band interpolation and Boltzmann transport, 4 runs (12 atoms): from 2 s (7 bands, 110 irreducible k-points) to 19 s (6 bands, 1,859 irreducible k-points) on 4 vCPUs (AMD EPYC), summing to 28 s.", "Together these used 3.3 vCPU-hours."]}}